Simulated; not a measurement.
{"formula": "BiSbTe", "space_group": "Pnma", "property": "electric field gradients and quadrupole couplings", "method": {"name": "r²SCAN+rVV10", "program": "dft", "known_error": "In our tests on 74 crystals, 83 quadrupole couplings of various elements lay typically 10% from the measured ones, and within 25% four times in five, though small ones can be far off."}, "notes": ["The gradients are for atoms at rest. Vzz is the tensor's principal value of largest size. A coupling is the size of eQVzz/h, for the isotope's tabulated quadrupole moment Q (Stone, IAEA, INDC(NDS)-0833, 2021, and for Bi arXiv:2503.19488). The gradients are calculated with harder PAW data than usual, which can change the gradients at elements other than Bi by about a tenth.", "Spin–orbit coupling is left out, which can move the gradients at and beside Bi, Sb and Te. In our tests it moved some heavy elements' by next to nothing, and Bi's in Bi₂Se₃ by over half."], "caution": "The crystal's structure or ground state is in some doubt; see the notes after the results.", "structure": {"cell": {"a": 8.396, "b": 4.266, "c": 11.088}, "sites": [["Bi", "4c", 0.1492, 0.25, 0.2235], ["Sb", "4c", 0.1145, 0.25, 0.4924], ["Te", "4c", 0.085, 0.25, 0.8487]], "relaxed_in": "r²SCAN+rVV10", "starting_structure": "a calculated one from the Alexandria database"}, "values": {"sites": {"Bi": {"Vzz_1e21_V_per_m2": -60.4, "asymmetry": 0.01, "Vzz_axis": "at 18° to its shortest bond (to Sb)", "isotope": "209Bi", "quadrupole_coupling_size_MHz": 616, "highest_NQR_line_MHz": 103}, "Sb": {"Vzz_1e21_V_per_m2": -12.5, "asymmetry": 0.1, "isotope": "121Sb", "quadrupole_coupling_size_MHz": 164, "highest_NQR_line_MHz": 49.1}, "Te": {"Vzz_1e21_V_per_m2": -33.0, "asymmetry": 0.08}}}, "ground_state": {"method": "r²SCAN+rVV10", "program": "dft", "energy_above_hull_meV_per_atom": 64, "magnetic_order": "none"}, "notes_on_the_results": {"notes": ["Among the atoms of Bi, Vzz lies along 2 different directions.", "By Löwdin's projections, Bi's p orbital along the axis of Vzz holds 1.06 electrons, and the two across it 0.84 each on average. These counts move charge from anions to cations, so they compare only between sites with like neighbours, and to about 0.03 electron. In our tests such counts followed large changes of a gradient, but not always those of about 10%.", "The remaining notes are on the crystal's structure and ground state.", "The ground state's bands, in r²SCAN+rVV10, touch or overlap only slightly, and that functional can close a real gap.", "Spin–orbit coupling takes the ground state's density of states at the Fermi level from 0.02 to 0.05 per eV per atom."]}, "run_times": {"this_property": ["r²SCAN+rVV10 single point with electric field gradients (12 atoms, 120 k-points, 800 eV cutoff): 51 s on 4 vCPUs (AMD EPYC).", "r²SCAN+rVV10 single point (12 atoms, 120 k-points): 40 s on 4 vCPUs (AMD EPYC).", "Together these used 6.1 vCPU-minutes."]}}